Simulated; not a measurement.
{"formula": "MgAlO(AsO4)", "space_group": "C2/c", "property": "dielectric response", "method": {"name": "r²SCAN perturbation theory, at 0 K", "program": "dft", "known_error": "In our tests against measurements, in r²SCAN, electronic permittivities of main-group and closed-shell compounds were typically 4% too high (65 crystals)."}, "notes": ["The indices and the reflectance, at normal incidence, hold well below the gap and above the vibrations, and the polarisability is by Clausius and Mossotti's relation. A single permittivity is a mean over directions, and the single index and the reflectance follow from the mean electronic permittivity. The principal indices are listed lowest first, and the birefringence is their spread.", "Tensors have x along a and y in the plane of a and b, and a Born tensor is that of the atom at its site's listed position, with a row for each direction of the field. An element's sites are numbered in the structure's order.", "The listed frequencies are harmonic, at Γ and transverse, with each degenerate set given once, and a negative one is imaginary. Stability away from Γ wasn't calculated.", "The remaining notes are on the crystal's structure and ground state.", "The gap in r²SCAN is typically 20 to 30% too narrow, by our tests."], "caution": "Some of these results are doubtful; see the notes after them.", "structure": {"cell": {"a": 7.261, "b": 8.125, "c": 6.844, "beta": 117.35}, "sites": [["Mg", "4e", 0, 0.298, 0.25], ["Al", "4a", 0, 0, 0], ["As", "4e", 0, 0.6388, 0.25], ["O", "4e", 0, 0.0611, 0.25], ["O", "8f", 0.0101, 0.2426, 0.5528], ["O", "8f", 0.1939, 0.4988, 0.3536]], "relaxed_in": "r²SCAN", "starting_structure": "a calculated one from the Alexandria database"}, "values": {"static_permittivity": null, "electronic_permittivity": 2.99, "ionic_permittivity": null, "refractive_index": 1.73, "principal_refractive_indices": [1.705, 1.737, 1.749], "birefringence": 0.045, "reflectance_below_the_gap": 0.072, "electronic_polarisability_Å3_per_formula_unit": 8.54, "static_permittivity_tensor": null, "electronic_permittivity_tensor": [[2.92, 0, -0.04], [0, 3.06, 0], [-0.04, 0, 3.0]], "born_charges_e": [{"site": "Mg", "mean": 2.1, "tensor": [[1.86, 0, -0.28], [0, 2.22, 0], [-0.34, 0, 2.23]]}, {"site": "Al", "mean": 3.29, "tensor": [[3.36, 0.22, 0.17], [0.38, 3.36, 0.34], [0.22, -0.46, 3.14]]}, {"site": "As", "mean": 3.33, "tensor": [[3.22, 0, -0.04], [0, 3.58, 0], [0.05, 0, 3.2]]}, {"site": "O1", "mean": -1.97, "tensor": [[-1.76, 0, 0.37], [0, -1.84, 0], [0.39, 0, -2.32]]}, {"site": "O2", "mean": -1.72, "tensor": [[-1.36, 0.22, 0.34], [0.21, -2.0, -0.32], [0.32, -0.42, -1.79]]}, {"site": "O3", "mean": -1.66, "tensor": [[-1.98, 0.34, -0.45], [0.28, -1.66, 0.17], [-0.47, 0.15, -1.34]]}], "infrared_active_frequencies_cm-1": [141, 161, 231, 257, 288, 296, 313, 318, 331, 332, 358, 371, 412, 443, 468, 479, 560, 607, 664, 816, 822, 858, 878, 893], "permittivity_that_each_adds": null, "other_optical_frequencies_cm-1": [-51, 138, 161, 179, 217, 232, 293, 316, 339, 374, 381, 431, 452, 473, 558, 621, 710, 802, 836, 878, 914], "highest_polar_longitudinal_frequency_cm-1": 959}, "ground_state": {"method": "r²SCAN", "program": "dft", "energy_above_hull_meV_per_atom": 54, "magnetic_order": "none"}, "notes_on_the_results": {"notes": ["The static permittivity is too unsure to count as a result. A vibration at Γ is imaginary, at 51i cm⁻¹, so in r²SCAN the crystal would distort, unless zero-point motion or heat holds it. The ions' response holds only at a minimum. Moving the atoms along the vibration at 51i cm⁻¹ would lower the space group to P-1. As calculated, the static permittivity would be 7.75 along b, and from 6.97 to 10.1 in the plane of a and c, with a mean of 8.28.", "The lowest optical vibration's kinetic energy is 58% O, 25% As and 17% Mg, and the highest one's 89% O and 11% As.", "By site, the lowest vibration's kinetic energy is 43% O2, 25% As, 17% Mg and 15% O3.", "The structure's symmetry forbids piezoelectricity."]}, "run_times": {"this_property": ["r²SCAN DFPT Γ-point phonons, permittivity and Born charges with their ground state (16 atoms, 63 k-points, further k-points of its own for the field's response): 43 s on 16 vCPUs (Intel Xeon)."]}}